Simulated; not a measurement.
{"film": "amorphous Ta₂O₅", "guest": "Na", "charge": "+1", "method": "Plane-wave PAW DFT in our DFT code, at Γ, in fixed periodic cells with one added atom of the guest. Many starts were proposed by a learned potential, and r²SCAN found every structure here, with a cutoff of 330 eV, coarse grids and a held total spin. Energies are single points at those structures, with a free spin and the program's search for lower electronic states, in r²SCAN, r²SCAN+rVV10 and PBEsol at 570 eV, and in HSE06 and DD-PBE0 at 510 eV. (The cutoffs are smooth, and the program's warnings quote their upper ends, 10% higher.) Another method may prefer another site, spin or path than r²SCAN's. DD-PBE0 is PBE0 with 1/ε∞ of exact exchange, here 0.23. A full shell with a wide gap was tested for a magnetic state only in r²SCAN. There is no spin–orbit coupling, and no thermal or zero-point term. A cell's highest filled and lowest empty Kohn–Sham levels are given where they lie at the guest, shifted for its images, which can put them outside the gap.", "cells": "The film is modelled by 6 periodic cells, with no surface, which were chosen from 8 for a low energy and a wide gap. First the learned potential PET-MAD-S 1.6 quenched them from the melt at a median rate of about 70 K/ps, with springs to keep hot anions from pairing. r²SCAN, in an earlier build of our DFT code, then aged each by keeping whichever of over 100 local disturbances lowered it, and r²SCAN+rVV10 relaxed it to zero stress. This record uses 3 of them.", "check_against_measurements": "This film and charge haven't been checked. In the method's main check, which it missed, singly charged ions' barriers in SiO₂ and As₂Se₃ were about a quarter too low. Six looser comparisons were from 56% too low to 31% too high, and four disputed or doubtful measurements were missed by factors of 2 to 9.", "known_errors": "Cells' barriers scatter by a median 21% of their mean. A missed chain leaves a barrier too high, and a missed site too low. Searched twice as hard from another seed, 11 barriers under 2.8 eV moved by a mean of 7% (37% at worst). Higher ones are usually too high: 11 moved by a mean of 12% (39% at worst), mostly downwards. The RPA, at r²SCAN's structures, differed from 113 full shells' barriers by a mean of 4%, and VASP's r²SCAN from 14 barriers by 1%. In cells four times as large, 9 barriers at charge +1 moved by a mean of 1.4%, and 3 other saddles weren't found again. Real films have rarer and deeper traps, and other defects, than a few small cells do.", "film_alone": {"atoms_in_a_cell": {"O": 75, "Ta": 30}, "density_g_per_cm3": 7.82, "r²SCAN_permittivity_at_Γ_as_a_median_of_three_cells": {"static": 22.33, "optical": 4.35}, "gap_at_Γ_eV": {"r²SCAN": 3.74, "r²SCAN+rVV10": 3.73, "PBEsol": 3.27, "HSE06": 4.81, "DD-PBE0": 5.39}}, "definitions": "A cell's barrier is the highest top on the lowest chain of hops found that takes the guest from its lowest site to a site at least 10 Å away, and counts from the lowest site. The search, in r²SCAN, pulled the guest from the low sites in many directions, ran elastic bands between some of them, converged the saddles that mattered, and relaxed to both sides of each. The other methods were run only at the first site and r²SCAN's one or two highest tops, so they can miss their own highest. It's that atom's own barrier, with no field and no other defect. The charge is the whole cell's, and the barrier has no correction for its images. The film's strain energy is that of its atoms as they stand, with the guest taken away, over the untouched film. Its lasting change compares the last site with the first, each emptied and relaxed. Two of the film's atoms count as bonded up to 0.33 Å over their covalent radii's sum, unless both are Si, Ge, B or P and they share two or more N, O or C neighbours. A bond is listed as broken or made only if their distance also changes by over 0.5 Å, and a metal's contacts with metals, Si or Ge aren't listed.", "this_charge's_mean_energy_over_the_stablest_at_mid-gap_eV": {"r²SCAN": 0.0, "HSE06": 0.0}, "mean_barrier_eV": {"r²SCAN": 1.52, "r²SCAN+rVV10": 1.52, "PBEsol": 1.43, "HSE06": 1.5, "DD-PBE0": 1.51}, "methods_spread_percent_of_r²SCAN's": 6, "methods_agree_on_the_cells'_order": true, "rates": {"about": "log₁₀ of the rate a second of such a move, from each method's mean barrier, with an assumed prefactor of 10¹³ a second, no field, and the film and the charge unchanged. An error of 0.2 eV is 1.5 powers of ten at 400 °C.", "100 °C": {"r²SCAN": -7.5, "r²SCAN+rVV10": -7.5, "PBEsol": -6.3, "HSE06": -7.3, "DD-PBE0": -7.4, "r²SCAN's_slowest_and_fastest_cells": [-11.6, -3.3]}, "400 °C": {"r²SCAN": 1.6, "r²SCAN+rVV10": 1.6, "PBEsol": 2.3, "HSE06": 1.8, "DD-PBE0": 1.7, "r²SCAN's_slowest_and_fastest_cells": [-0.6, 4.0]}}, "by_cell": {"cell 1": {"search": "95 pulls and 11 bands met 28 sites and 7 converged saddles, in 2,777 force calls, until nothing was left to try.", "barrier_eV": {"r²SCAN": 1.52, "r²SCAN+rVV10": 1.53, "PBEsol": 1.44, "HSE06": 1.51, "DD-PBE0": 1.52, "RPA on r²SCAN's orbitals, at Γ only, with a screening cutoff of 400 eV": 1.54}, "r²SCAN": {"lowest_site": {"film's_bonds_changed": "none", "neighbours_Å": "O 2.36, O 2.43, O 2.49, O 2.51, O 2.66, O 2.78, O 2.79", "guest's_Bader_charge_e": 0.91, "cell's_moment_μB": 0, "film's_strain_energy_eV": 0.35, "atoms_within_3.6_Å_of_the_guest_xyz": "O 0.52 2.05 1.05; O 1.72 0.64 -1.59; O 2.17 -1.03 0.67; O 0.90 -1.98 -1.24; O -1.12 2.20 -0.99; O -2.64 0.16 -0.87; O -1.66 -2.23 -0.15; Ta 2.64 -1.18 -1.44; O -0.51 0.52 -3.22; Ta -2.07 1.36 -2.42; Ta -1.22 3.19 0.70; O -2.04 2.16 1.99; Ta -0.54 -3.16 -1.61; O -0.25 0.77 3.50"}, "highest_top": {"distance_from_the_lowest_site_Å": 2.3, "film's_bonds_changed_since_then": {"broken": {"Ta–O": 1}}, "neighbours_Å": "O 2.10, O 2.11, O 2.21, O 2.50, O 2.80, O 2.85", "guest's_Bader_charge_e": 0.88, "cell's_moment_μB": 0, "film's_strain_energy_eV": 0.85, "atoms_within_3.6_Å_of_the_guest_xyz": "O -0.48 0.24 2.03; O 1.19 -1.24 -1.23; O -2.18 0.36 -0.11; O -0.12 1.23 -2.17; O -0.90 2.63 0.33; Ta 0.51 -0.40 -2.74; O -1.31 -1.21 -2.22; Ta 1.15 0.59 2.74; Ta -2.31 1.32 1.56; O 2.63 -0.03 1.67; O 1.18 2.31 1.94; Ta -0.56 3.03 -1.46; Ta -2.99 -0.60 -1.62; O 1.31 -2.97 1.32"}, "hops": [{"top_eV": 1.52, "neighbours_at_the_top_Å": "O 2.10, O 2.11, O 2.21, O 2.50, O 2.80, O 2.85", "next_site_eV": 0.1, "neighbours_there_Å": "O 2.29, O 2.33, O 2.36, O 2.41, O 2.42", "guest_moves_Å": 5.4, "film's_largest_move_Å": 0.1}, {"top_eV": 1.18, "neighbours_at_the_top_Å": "O 2.11, O 2.15, O 2.33, O 2.79, O 2.91, O 2.92", "next_site_eV": 0.41, "neighbours_there_Å": "O 2.25, O 2.31, O 2.55, O 2.60, O 2.68, O 2.86", "guest_moves_Å": 5.0, "film's_largest_move_Å": 0.2}, {"top_eV": 1.22, "neighbours_at_the_top_Å": "O 2.07, O 2.10, O 2.22, O 2.62, O 2.73", "next_site_eV": 0.76, "neighbours_there_Å": "O 2.20, O 2.23, O 2.23, O 2.23", "guest_moves_Å": 2.9, "film's_largest_move_Å": 0.2}], "film's_bonds_changed_at_the_end": "none", "lasting_change_in_the_film_eV": 0.0}}, "cell 2": {"search": "201 pulls and 11 bands met 25 sites and 5 converged saddles, in 3,601 force calls, until nothing was left to try.", "barrier_eV": {"r²SCAN": 1.82, "r²SCAN+rVV10": 1.82, "PBEsol": 1.67, "HSE06": 1.82, "DD-PBE0": 1.83}, "r²SCAN": {"lowest_site": {"film's_bonds_changed": "none", "neighbours_Å": "O 2.37, O 2.38, O 2.46, O 2.65, O 2.73, O 2.81, O 2.92", "guest's_Bader_charge_e": 0.91, "cell's_moment_μB": 0, "film's_strain_energy_eV": 0.31, "atoms_within_3.6_Å_of_the_guest_xyz": "O -2.03 0.93 -0.79; O 0.00 -2.22 0.86; O 0.10 2.40 -0.52; O 2.44 1.01 0.32; O 1.02 -1.06 -2.30; O -2.30 -0.93 1.32; O 0.93 0.40 2.73; O -1.56 1.69 2.11; O 3.00 -1.19 -0.64; Ta 1.89 2.83 0.00; Ta -2.02 -2.77 0.87; Ta -1.71 2.98 -1.06"}, "highest_top": {"distance_from_the_lowest_site_Å": 8.1, "film's_bonds_changed_since_then": "none", "neighbours_Å": "O 2.08, O 2.13, O 2.14, O 2.19, O 2.80", "guest's_Bader_charge_e": 0.87, "cell's_moment_μB": 0, "film's_strain_energy_eV": 0.81, "atoms_within_3.6_Å_of_the_guest_xyz": "O -1.15 1.53 0.83; O 0.45 -1.84 0.97; O 0.18 -1.17 -1.79; O 0.77 1.76 -1.05; O -0.97 -0.21 2.62; Ta 1.34 -2.40 -0.75; Ta -0.15 2.89 0.05; O -2.65 -1.24 1.01; Ta -2.67 0.59 1.57; O 2.89 -1.24 -0.16; Ta 0.77 -1.35 2.79; O 1.75 0.26 2.70; O -2.02 0.71 -2.50; Ta -1.08 -0.85 -3.20; O -3.30 1.12 -0.26"}, "hops": [{"top_eV": 1.65, "neighbours_at_the_top_Å": "O 2.19, O 2.19, O 2.29, O 2.42, O 2.75", "next_site_eV": 1.06, "neighbours_there_Å": "O 2.17, O 2.19, O 2.30, O 2.35, O 2.44, O 2.47", "guest_moves_Å": 5.7, "film's_largest_move_Å": 0.1, "lesser_sites_passed": 1}, {"top_eV": 1.82, "neighbours_at_the_top_Å": "O 2.08, O 2.13, O 2.14, O 2.19, O 2.80", "next_site_eV": 0.99, "neighbours_there_Å": "O 2.19, O 2.24, O 2.34, O 2.36, O 2.53, O 2.72", "guest_moves_Å": 4.6, "film's_largest_move_Å": 0.2, "lesser_sites_passed": 1}, {"top_eV": 1.2, "top_is": "a site with next to no barrier beside it", "neighbours_at_the_top_Å": "O 2.12, O 2.19, O 2.23, O 2.43, O 2.50, O 2.54", "next_site_eV": 1.2, "neighbours_there_Å": "O 2.12, O 2.19, O 2.23, O 2.43, O 2.50, O 2.54", "guest_moves_Å": 1.5, "film's_largest_move_Å": 0.2}], "film's_bonds_changed_at_the_end": "none", "lasting_change_in_the_film_eV": 0.0}}, "cell 3": {"search": "232 pulls and 15 bands met 30 sites and 13 converged saddles, in 4,640 force calls, of which the last 3,785 gained little or nothing.", "barrier_eV": {"r²SCAN": 1.21, "r²SCAN+rVV10": 1.22, "PBEsol": 1.18, "HSE06": 1.18, "DD-PBE0": 1.19}, "r²SCAN": {"lowest_site": {"film's_bonds_changed": "none", "neighbours_Å": "O 2.29, O 2.34, O 2.38, O 2.46, O 2.56, O 2.62, O 2.67", "guest's_Bader_charge_e": 0.89, "cell's_moment_μB": 0, "film's_strain_energy_eV": 0.45, "atoms_within_3.6_Å_of_the_guest_xyz": "O 1.26 -1.09 -1.56; O -0.24 1.87 -1.39; O -1.43 0.17 1.89; O 1.25 1.22 1.73; O -2.33 -0.64 -0.84; O -0.61 -2.46 0.67; O 1.34 -1.16 2.00; Ta 0.12 0.17 3.11; O -0.60 2.94 0.91; Ta -2.03 -2.44 -0.51; Ta -1.77 2.69 -0.54; Ta 2.94 0.01 1.54; O -0.27 0.22 -3.43; Ta 0.26 -1.48 -3.13; O 3.43 -0.71 -0.08"}, "highest_top": {"distance_from_the_lowest_site_Å": 5.7, "film's_bonds_changed_since_then": "none", "neighbours_Å": "O 2.07, O 2.15, O 2.18, O 2.30, O 2.39", "guest's_Bader_charge_e": 0.87, "cell's_moment_μB": 0, "film's_strain_energy_eV": 0.77, "atoms_within_3.6_Å_of_the_guest_xyz": "O -0.17 2.03 -0.40; O -1.36 -1.63 0.32; O 1.43 -1.63 -0.23; O -1.82 0.91 1.07; O 2.17 0.89 0.48; Ta 0.29 -2.86 0.69; O 1.23 -1.58 2.22; Ta -2.78 -0.93 -0.67; Ta 2.65 -0.80 1.19; Ta 1.62 2.52 -0.34; O -1.84 -1.00 -2.42; Ta -2.02 2.49 -0.03; O -2.82 1.07 -1.33"}, "hops": [{"top_eV": 0.54, "neighbours_at_the_top_Å": "O 2.11, O 2.13, O 2.28, O 2.38, O 2.45, O 2.79", "next_site_eV": 0.23, "neighbours_there_Å": "O 2.23, O 2.24, O 2.31, O 2.33, O 2.40, O 2.48", "guest_moves_Å": 4.0, "film's_largest_move_Å": 0.3, "lesser_sites_passed": 1}, {"top_eV": 0.79, "neighbours_at_the_top_Å": "O 2.14, O 2.24, O 2.28, O 2.44, O 2.64", "next_site_eV": 0.17, "neighbours_there_Å": "O 2.26, O 2.43, O 2.49, O 2.50, O 2.60, O 2.72, O 2.90", "guest_moves_Å": 3.1, "film's_largest_move_Å": 0.2}, {"top_eV": 0.81, "neighbours_at_the_top_Å": "O 2.15, O 2.18, O 2.35, O 2.55, O 2.68", "next_site_eV": 0.16, "neighbours_there_Å": "O 2.23, O 2.30, O 2.36, O 2.60, O 2.74, O 2.91", "guest_moves_Å": 4.4, "film's_largest_move_Å": 0.2, "lesser_sites_passed": 1}, {"top_eV": 1.21, "neighbours_at_the_top_Å": "O 2.07, O 2.15, O 2.18, O 2.30, O 2.39", "next_site_eV": 0.14, "neighbours_there_Å": "O 2.18, O 2.24, O 2.34, O 2.38, O 2.75", "guest_moves_Å": 3.9, "film's_largest_move_Å": 0.2}, {"top_eV": 1.11, "neighbours_at_the_top_Å": "O 2.14, O 2.18, O 2.38, O 2.42, O 2.55, O 2.92", "next_site_eV": 0.21, "neighbours_there_Å": "O 2.24, O 2.37, O 2.43, O 2.44, O 2.46, O 2.50, O 2.63", "guest_moves_Å": 10.0, "film's_largest_move_Å": 0.4, "lesser_sites_passed": 3}], "film's_bonds_changed_at_the_end": "none", "lasting_change_in_the_film_eV": 0.0}}}, "run_times": ["further relaxations at one charge, in r²SCAN at the searches' cutoff, in our DFT code, 3 runs (106 atoms): 1,107 to 1,303 s each on 8 vCPUs (AMD EPYC).", "a stretch of the search for hops, in r²SCAN at the searches' cutoff, in our DFT code, 5 runs (106 atoms): 3,155 to 7,263 s each on 8 vCPUs (AMD EPYC, Intel Xeon).", "single points in r²SCAN, with the search for lower states, in our DFT code, 7 runs (105 to 106 atoms): 199 to 781 s each on 8 vCPUs (AMD EPYC, Intel Xeon).", "single points in r²SCAN, then r²SCAN+rVV10, then PBEsol, with the search for lower states, in our DFT code, 8 runs (106 atoms): 174 to 544 s each on 8 vCPUs (AMD EPYC, Intel Xeon).", "single points in HSE06, then DD-PBE0, with the search for lower states, in our DFT code, 8 runs (106 atoms): 19 to 24 s each on one H200.", "relaxations of the film with the guest taken out, in r²SCAN at the searches' cutoff, in our DFT code, 3 runs (105 atoms): 158 to 186 s each on 4 vCPUs (AMD EPYC).", "single point with r²SCAN, then the RPA, in our DFT code, 2 runs (106 atoms): 43 to 53 s each on one H200.", "bands that could complete a lower chain, in r²SCAN at the searches' cutoff, in our DFT code, 2 runs (106 atoms): 20 to 25 s each on one H100."]}